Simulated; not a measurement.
{"step": "Mo(PhEt)* → Mo(cyclo[C(CHCH3)CHCHCHCHCH])* + H*", "covered_by": "O*, 15 in the cell, or 13.5 a nm²", "abbreviations": {"PhEt": "ethylbenzene, C8H10"}, "face": "Mo(321)", "about": "Part of a network of reactions for the thermal atomic layer deposition of Mo on itself. The slab was cut from the crystal at rev-vdW-DF2's lattice (a = 3.149 Å), and is 8.2 Å thick, with its lowest 45% of atoms held. It has narrow (110) terraces, between close-packed steps. In rev-vdW-DF2's tests of this slab with Cl, CO and an adatom, a finer k-mesh than the energies' moved an energy of adsorption by up to 0.02 eV (0.9%), a wider cell (where the site was the same) by 0.010 eV (0.5%), and more held layers by 0.007 eV (0.4%), where the percentages are of those energies' mean size.", "method": "Plane-wave PAW DFT in our DFT code. rev-vdW-DF2 made the structures and vibrations, from starts that learned potentials proposed, and r²SCAN+rVV10, optB88-vdW and RPBE are single points on those structures. optB88-vdW is close kin to rev-vdW-DF2, so their agreement shows little. RPBE has no dispersion, so it binds large fragments too weakly, to the slab and to each other. A star marks what is adsorbed. Energies are electronic, with no zero-point energy unless they say so. PET-MAD ran with D3 dispersion. The slab is Mo66, with its lowest 30 atoms held, in a cell of 1.11 nm² by 27.5 Å, with a dipole correction. Its k-mesh is 2×2 shifted for structures and 3×3 for energies, which are extrapolated from a Gaussian smearing of 0.2 eV. Each energy had a search for lower electronic states. rev-vdW-DF2's also tested for a magnet, and the other methods have spin only where it found one. In a bond or a structure the slab's atoms are marked (s) and the layer's (l), and z is from the slab's highest atom under the layer alone. Atoms count as bonded within 1.22 times the sum of their covalent radii plus 0.1 Å, and hollows of different stacking aren't told apart. Wavenumbers are with the slab held still, so by the reduced mass the stretch of a bond to one of its atoms is too low, by up to about half where that atom is much the lighter. The layer is held still too, so the stretch of a heavy atom's bond to one of its light atoms can be several times too low. The layer's copies are spectators, and whatever the equation names is added to them. Every structure has that same count, which stay whole on the slab but are arranged anew, and its energy is taken against the layer alone, as its own search arranged it, which needn't be the lowest way. What is added can squeeze the spectators into the rest of a small cell, which can cost more than on a wide face at this coverage. Only a metal atom that is added, bare or in a complex, may bond to spectators, and not if one of its ligands is their like. Any other bond to one counts as another species, and so as another step. Whether such a layer would form, or last at a process's temperature, isn't tested here. Each reactant and product is at its lowest found, in a cell of its own with the whole layer.", "the_layer_alone_in_rev-vdW-DF2": {"copies_by_their_bonds": {"O to 3 Mo": 7, "O to 4 Mo": 5, "O to 2 Mo": 3}}, "search": "The learned potential PET-MAD began 18 scans and 40 guesses with the bonds half made, tried tops in 64 further arrangements of the spectators, and refined the lowest. A further search put DFT's top on the clean face among the spectators. DFT tried only the lowest few paths, and a lower one may exist. Moves between sites, of the spectators too, are taken to be faster than the step.", "known_errors": ["Against 15 barriers of small molecules on Ru, Rh, Ir and NiAl, derived from measurements (three are those of functionals that match molecular beams, one of them RPBE), the mean absolute error was 0.41 eV (46% of the mean size) in rev-vdW-DF2, 0.50 (55%) in r²SCAN+rVV10, 0.35 (39%) in optB88-vdW and 0.16 (18%) in RPBE. On average rev-vdW-DF2 put the 7 from the gas 0.56 eV (77%) too low, the 5 splittings on the surface 0.29 eV (31%) too low and the 3 recombinations 0.28 eV (22%) too high. In rev-vdW-DF2, 29 differences between them of over 0.2 eV (0.87 on average) were 58% off, and 86% had the right sign. So rev-vdW-DF2 missed our pass mark (0.2 eV and 25%, with differences under 50% off and 85% right in sign). RPBE met it. Trends between faces are barely tested. No measured case had a halogen, a precursor or a large ligand, or was on Mo or a silicide.", "In all 26 whole reactions that were checked against tabulated enthalpies (of metal halides, carbonyls and RuO₄), all four methods put the way from the gaseous precursor to the film too far uphill, by a mean 1.6 to 1.9 eV a molecule (47% to 57% of the mean size). Their spread doesn't show this error, and how it's shared among the steps is unknown.", "That check is of clean faces. Among spectators only two values were checked, water's binding among O on Ru and CO's barrier to burning among O on Rh (with 0.44 of a layer, against the measured 0.5), and the mean absolute error was 0.18 eV (20% of the mean size) in rev-vdW-DF2, 0.33 (37%) in r²SCAN+rVV10, 0.18 (21%) in optB88-vdW and 0.27 (30%) in RPBE. These are too few for a pass.", "A lower arrangement may exist. A fragment that is no step's reactant has seldom had such a start.", "Of 161 random states and tops on covered faces, a search twice as long from another seed found one lower by over 0.1 eV for 29 (18%), by 1.12 eV at most, and only a higher one for 25. It found one for 1 of the 2 that had none.", "In 14 random cases with no spin in the narrower cells, VASP's r²SCAN+rVV10 gave the saddles' heights over their two ends within 0.008 eV of this program's on average (1.0% of their mean size), and 0.04 eV at worst."], "outcome": "The top is a saddle that was converged on DFT's forces, with a negative curvature along its mode. DFT relaxations from its two sides gave the structures before and after it. Those could stop at 0.05 eV/Å, so either may be a shelf and no true minimum.", "top_above_the_reactants_eV": {"covered": {"rev-vdW-DF2": 1.18, "r²SCAN+rVV10": 1.25, "optB88-vdW": 1.25, "RPBE": 1.33, "range": "0.15 eV, 12% of their mean size (0.07 eV without RPBE)"}, "clean": {"rev-vdW-DF2": 0.34, "r²SCAN+rVV10": 0.43, "optB88-vdW": 0.27, "RPBE": 0.1}}, "in_rev-vdW-DF2": {"apart": {"Mo(PhEt)*": "Mo to 5 Mo; Mo to a spectator's O", "Mo(cyclo[C(CHCH3)CHCHCHCHCH])*": "Mo to 6 Mo; C to 2 Mo; Mo to a spectator's O", "H*": "H to 2 Mo"}, "along_the_path": {"before": {"eV_against_the_top_on_the_structures_mesh": -1.1, "parting_C6–H8_Å": 1.1, "bonded": "Mo to 5 Mo; Mo to a spectator's O"}, "top": {"eV_against_the_top_on_the_structures_mesh": 0.0, "parting_C6–H8_Å": 1.66, "bonded": "Mo to 5 Mo; C to 1 Mo; H to 2 Mo; Mo to a spectator's O"}, "after": {"eV_against_the_top_on_the_structures_mesh": -0.11, "parting_C6–H8_Å": 2.14, "bonded": "Mo to 5 Mo; C to 1 Mo; H to 2 Mo; Mo to a spectator's O"}}, "at_the_top": {"bonds_to_the_slab_Å": {"Mo1–Mo(s)": [2.62, 2.65, 2.97, 3.05, 3.35], "C6–Mo(s)": [2.42], "H8–Mo(s)": [1.77, 1.97]}, "own_bonds_Å": {"C2–C6": 1.51, "Mo1–C9": 2.33, "C6–C9": 1.46, "Mo1–C10": 2.42, "C9–C10": 1.43, "Mo1–C12": 2.45, "C10–C12": 1.4, "Mo1–C14": 2.43, "C12–C14": 1.42, "Mo1–C16": 2.38, "C14–C16": 1.41, "Mo1–C18": 2.33, "C9–C18": 1.44, "C16–C18": 1.41}, "bader_charge_e": 0.6, "bader_charges_e": {"Mo1": 0.78, "C2": 0.03, "C6": -0.1, "C9": -0.11, "C10": -0.11, "C12": -0.08, "C14": -0.07, "C16": -0.08, "C18": -0.12}, "work_function_eV": {"the_layer_alone": 6.05, "with_it": 4.84}, "wavenumbers_cm-1": "421i 62 106 116 140 173 191 205 230 261 270 286 327 348 414 485 534 583 606 651 760 807 847 866 903 940 950 965 975 983 998 1026 1045 1093 1143 1157 1221 1288 1336 1364 1377 1418 1429 1436 1453 1484 1520 1705 2933 2978 3000 3028 3087 3093 3108 3127 3134", "to_the_nearest_spectators_Å": ["Mo1–O(l) 2.11", "H19–O(l) 2.39", "H8–O(l) 2.45"], "structure_Å": "Mo1 0.00 0.00 0.74; C2 -3.79 -0.98 3.19; H3 -4.63 -1.52 2.76; H4 -4.04 0.09 3.22; H5 -3.65 -1.33 4.23; C6 -2.53 -1.26 2.40; H7 -2.32 -2.34 2.35; H8 -3.18 -0.31 1.21; C9 -1.32 -0.47 2.61; C10 -1.36 0.95 2.50; H11 -2.31 1.47 2.37; C12 -0.17 1.69 2.51; H13 -0.20 2.77 2.38; C14 1.08 1.03 2.66; H15 2.00 1.62 2.62; C16 1.13 -0.37 2.81; H17 2.10 -0.88 2.88; C18 -0.05 -1.13 2.78; H19 -0.01 -2.21 2.89; Mo(s) 0.21 -0.49 -1.85; Mo(s) -1.72 1.26 -1.84; Mo(s) 1.24 2.02 -1.05; Mo(s) -0.06 -2.92 -0.12; Mo(s) -2.22 -1.18 0.01; Mo(s) -4.01 0.80 -0.20; O(l) 1.33 -1.28 -0.26; O(l) 1.07 -3.56 1.24; O(l) -5.48 -0.49 0.37"}}, "notes": ["Mo(PhEt)* is bound differently on the clean face (Mo to 6 Mo; C to 1 Mo (×3); H to 1 Mo; C to 2 Mo (×4)), so the two faces' values are of unlike states.", "The two faces' tops are bound in unlike ways, so their difference includes a change of path."], "doubts": ["Some of these results are doubtful; see the notes after them."], "notes_on_the_results": {"doubts": ["Mo(PhEt)* on the clean face has a ring that lies on the slab, and holds its Mo by only one carbon, so it's well on the way to splitting.", "In rev-vdW-DF2 the minimum just after the top is shallow, and lies about 1.39 eV above the products' own states. The way on from there wasn't followed, so the barrier may be too low."]}, "run_times": ["a search for a fragment's layers with the learned potential PET-MAD (92 atoms): 1,956 s on 16 vCPUs (AMD EPYC).", "anneals by molecular dynamics, and relaxations with a learned potential, and not DFT (81 atoms): 141 s on one shared H100.", "relaxations with a learned potential, and not DFT (81 atoms): 2 s on one shared H100.", "rev-vdW-DF2 relaxation of a slab in our DFT code, 5 runs (81 atoms): 82 to 130 s each on 16 vCPUs (AMD EPYC).", "rev-vdW-DF2 single point on a slab in our DFT code, with a search for lower electronic states, 4 runs (81 to 100 atoms): 100 to 520 s each on 16 vCPUs (AMD EPYC, Intel Xeon).", "a search for a fragment's poses with the learned potential PET-MAD (85 atoms): 613 s on 16 vCPUs (AMD EPYC).", "a search for a step's saddles with the learned potential PET-MAD, 3 runs (85 to 100 atoms): 974 to 2,028 s each on 16 vCPUs (AMD EPYC, Intel Xeon).", "a search for a fragment's poses among spectators with the learned potential PET-MAD (100 atoms): 480 s on 16 vCPUs (AMD EPYC).", "rev-vdW-DF2 search for a saddle and its ends in our DFT code, with the learned potential PET-MAD choosing the steps, 2 runs (100 atoms): 1,049 to 1,396 s each on 16 vCPUs (AMD EPYC, Intel Xeon).", "r²SCAN+rVV10 single point on a slab in our DFT code, with a search for lower electronic states, 2 runs (81 to 100 atoms): 209 to 219 s each on 16 vCPUs (AMD EPYC).", "optB88-vdW single point on a slab in our DFT code, with a search for lower electronic states, 2 runs (81 to 100 atoms): 69 to 75 s each on 16 vCPUs (AMD EPYC).", "RPBE single point on a slab in our DFT code, with a search for lower electronic states, 2 runs (81 to 100 atoms): 62 to 68 s each on 16 vCPUs (AMD EPYC, Intel Xeon).", "rev-vdW-DF2 force constants of an adsorbate by finite differences in our DFT code, 4 runs (100 atoms): 419 to 1,443 s each on 16 vCPUs (AMD EPYC, Intel Xeon)."]}